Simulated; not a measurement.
{"step": "CH2CHCH2* → CH2CHCH* + H*", "face": "NiSi(010)", "about": "Part of a network of reactions for the thermal atomic layer deposition of NiSi on itself. The slab was cut from the crystal at rev-vdW-DF2's lattice (a = 5.156, b = 3.364, c = 5.600 Å), and is 6.7 Å thick, with its lowest 40% of atoms held and Ni and Si outermost. In rev-vdW-DF2 its surface energy is 16% above that of the lowest face that was tried, (111), at chemical potentials midway between those of the film's equilibria with its two neighbouring solids. In rev-vdW-DF2's tests of this slab with Cl, CO and an adatom, a finer k-mesh than the energies' moved an energy of adsorption by up to 0.01 eV (0.9%), a wider cell (where the site was the same) by 0.05 eV (3.9%), and more held layers by 0.03 eV (2.3%), where the percentages are of those energies' mean size. Large adsorbates in the wide cell also shift the top atoms sideways, by up to 0.5 Å, which those tests don't cover. ", "method": "Plane-wave PAW DFT in our DFT code. rev-vdW-DF2 made the structures and vibrations, from starts that learned potentials proposed, and r²SCAN+rVV10, optB88-vdW and RPBE are single points on those structures. optB88-vdW is close kin to rev-vdW-DF2, so their agreement shows little, and RPBE has no dispersion, so it binds large fragments too weakly. A star marks what is adsorbed. Each fragment is alone in its cell on a clean face, where a film that grows is crowded and rough. Energies are electronic, with no zero-point energy unless they say so. The slab is Ni40Si40, with its lowest 32 atoms held, in a cell of 1.16 nm² by 22.5 Å, with a dipole correction. Its k-mesh is 2×2 shifted for structures and 3×3 shifted for energies, which are extrapolated from a Gaussian smearing of 0.2 eV. Each energy had a search for lower electronic states. rev-vdW-DF2's also tested for a magnet, and the other methods have spin only where it found one. Wavenumbers are with the slab held still, so by the reduced mass the stretch of a bond to one of its atoms is too low, by up to about half where that atom is much the lighter. Reactants and products are each at their lowest found, and apart, from runs that aren't among those timed here. Atoms count as bonded within 1.22 times the sum of their covalent radii plus 0.1 Å, and hollows of different stacking aren't told apart.", "search": "The learned potential PET-MAD began 18 scans and 40 guesses with the bonds half made, and refined the lowest, which it also tried at 24 other places. Another learned potential climbed from 32 copies of the lowest tops. DFT tried 1 of the lowest paths, and a lower one may exist. Moves between sites and conformers are taken to be faster than the step. One calculator jumped between all these structures, which is the likely cause of any warning on its trajectory's energy.", "known_errors": ["Against 15 barriers of small molecules on Ru, Rh, Ir and NiAl, derived from measurements (three are those of functionals that match molecular beams, one of them RPBE), the mean absolute error was 0.41 eV (46% of the mean size) in rev-vdW-DF2, 0.50 (55%) in r²SCAN+rVV10, 0.35 (39%) in optB88-vdW and 0.16 (18%) in RPBE. On average rev-vdW-DF2 put the 7 from the gas 0.56 eV (77%) too low, the 5 splittings on the surface 0.29 eV (31%) too low and the 3 recombinations 0.28 eV (22%) too high. In rev-vdW-DF2, 29 differences between them of over 0.2 eV (0.87 on average) were 58% off, and 86% had the right sign. So rev-vdW-DF2 missed our pass mark (0.2 eV and 25%, with differences under 50% off and 85% right in sign). RPBE met it. Trends between faces are barely tested. No measured case had a halogen, a precursor or a large ligand, or was on Mo or a silicide.", "A random 162 steps were searched again on PET-MAD alone, about three times as hard and from another seed. In rev-vdW-DF2 its top was over 0.1 eV lower (about 14% of a typical barrier) in 24, and that much higher in 11. Only 10 of the lower ones were converged saddles that lead to the products, and those were at most 0.5 eV lower.", "As a test of the program alone, VASP made r²SCAN+rVV10 single points on the same structures for 1099 steps of smaller fragments without spin. Its barriers differed from our DFT code's by a mean 0.004 eV (0.6% of their mean size), and by at most 0.03."], "outcome": "The top is a saddle that was converged on DFT's forces, with a negative curvature along its mode. DFT relaxations from its two sides gave the structures before and after it. Those could stop at 0.05 eV/Å, so either may be a shelf and no true minimum.", "top_above_the_reactants_eV": {"rev-vdW-DF2": 0.71, "r²SCAN+rVV10": 0.76, "optB88-vdW": 0.76, "RPBE": 0.8, "range": "0.09 eV, 12% of their mean size (0.05 eV without RPBE)"}, "reaction_energy_eV": {"rev-vdW-DF2": 0.11, "r²SCAN+rVV10": 0.05, "optB88-vdW": 0.09, "RPBE": 0.17, "range": "0.12 eV, 114% of their mean size (0.06 eV without RPBE)", "signs": "agree"}, "rates": {"about": "By transition-state theory, at kT/h over the highest in free energy of the top and the two sides, with no tunnelling, diffusion or count of equivalent paths. Where two fragments meet, a constant is per site, and is to be multiplied by both coverages. The adsorbate's atoms vibrate harmonically on a rigid slab, with imaginary modes and those under 50 cm⁻¹ raised to that, which understates the entropy of what is loosely bound.", "°C": [200, 300, 400], "forward": {"rev-vdW-DF2_zero_point_change_to_the_top_eV": -0.12, "rev-vdW-DF2_prefactor_over_the_top_at_300_°C_per_s": "6.0e+12", "log10_rate_constant_per_s": {"rev-vdW-DF2": [6.5, 7.6, 8.4], "r²SCAN+rVV10": [5.9, 7.2, 8.0], "optB88-vdW": [5.9, 7.2, 8.0], "RPBE": [5.5, 6.8, 7.7], "range": [1.0, 0.8, 0.7], "range_without_RPBE": [0.6, 0.4, 0.4]}}, "backward": {"rev-vdW-DF2_zero_point_change_to_the_top_eV": -0.02, "rev-vdW-DF2_prefactor_over_the_top_at_300_°C_per_s": "7.1e+12", "log10_rate_constant_per_s": {"rev-vdW-DF2": [6.7, 7.8, 8.5], "r²SCAN+rVV10": [5.5, 6.8, 7.7], "optB88-vdW": [5.9, 7.2, 8.0], "RPBE": [6.4, 7.5, 8.3], "range": [1.2, 1.0, 0.8], "range_without_RPBE": [1.2, 1.0, 0.8]}}}, "in_rev-vdW-DF2": {"apart": {"CH2CHCH2*": "C to 1 Si (×3)", "CH2CHCH*": "C to 1 Ni and 1 Si; C to 1 Si (×2)", "H*": "H to 1 Si"}, "along_the_path": {"before": {"eV_against_the_top_on_the_structures_mesh": -0.71, "parting_C6–H7_Å": 1.14, "bonded": "C to 1 Si (×3)"}, "top": {"eV_against_the_top_on_the_structures_mesh": 0.0, "parting_C6–H7_Å": 1.73, "bonded": "C to 1 Si (×2); C to 1 Ni and 1 Si; H to 1 Ni"}, "after": {"eV_against_the_top_on_the_structures_mesh": -0.24, "parting_C6–H7_Å": 2.42, "bonded": "C to 1 Si (×2); C to 1 Ni and 1 Si; H to 2 Ni"}}, "at_the_top": {"bonds_to_the_slab_Å": {"C1–Si(s)": [1.95], "C4–Si(s)": [1.92], "C6–Si(s)": [1.91], "C6–Ni(s)": [2.09], "H7–Ni(s)": [1.51]}, "own_bonds_Å": {"C1–H2": 1.11, "C1–H3": 1.11, "C1–C4": 1.56, "C4–H5": 1.11, "C4–C6": 1.53, "C6–H8": 1.1}, "bader_charge_e": -1.95, "bader_charges_e": {"C1": -0.63, "H2": 0.01, "H3": 0.02, "C4": -0.58, "H5": 0.02, "C6": -0.77, "H7": -0.06, "H8": 0.03}, "work_function_eV": {"clean": 5.01, "with_it": 4.59}, "d_band_centre_of_the_bonded_atoms_when_clean_eV": -1.77, "largest_move_of_a_slab_atom_Å": 0.25, "wavenumbers_cm-1": "901i 224 291 337 433 451 553 606 638 713 858 886 972 993 1081 1110 1181 1233 1366 1843 2891 2908 2943 2966", "structure_Å": "C1 0.00 0.00 1.74; H2 -0.90 0.55 2.07; H3 0.76 0.11 2.53; C4 -0.39 -1.50 1.54; H5 -1.03 -1.80 2.39; C6 0.75 -2.52 1.44; H7 1.92 -1.29 1.10; H8 1.17 -2.81 2.41; Si(s) 0.67 0.90 0.14; Si(s) -1.47 -1.48 -0.04; Si(s) 0.69 -3.92 0.14; Ni(s) 2.28 -2.30 0.03"}}, "run_times": ["a search for a fragment's poses with the learned potential PET-MAD (88 atoms): 523 s on 16 vCPUs (AMD EPYC).", "a search for a step's saddles with the learned potential PET-MAD (88 atoms): 866 s on 16 vCPUs (Intel Xeon).", "rev-vdW-DF2 search for a saddle and its ends in our DFT code, with the learned potential PET-MAD choosing the steps (88 atoms): 487 s on 16 vCPUs (Intel Xeon).", "rev-vdW-DF2 relaxation of a slab in our DFT code (80 atoms): 40 s on 16 vCPUs (Intel Xeon).", "rev-vdW-DF2 single point on a slab in our DFT code, with a search for lower electronic states, 3 runs (80 to 88 atoms): 25 to 918 s each on 16 vCPUs (AMD EPYC, Intel Xeon).", "r²SCAN+rVV10 single point on a slab in our DFT code, with a search for lower electronic states, 2 runs (80 to 88 atoms): 226 to 243 s each on 16 vCPUs (Intel Xeon).", "optB88-vdW single point on a slab in our DFT code, with a search for lower electronic states, 2 runs (80 to 88 atoms): 48 to 51 s each on 16 vCPUs (AMD EPYC, Intel Xeon).", "RPBE single point on a slab in our DFT code, with a search for lower electronic states, 2 runs (80 to 88 atoms): 28 to 69 s each on 16 vCPUs (AMD EPYC, Intel Xeon).", "searches for saddles and their ends with a learned potential, and not DFT (88 atoms): 21 s on one shared H100.", "rev-vdW-DF2 force constants of an adsorbate by finite differences in our DFT code, 2 runs (88 atoms): 260 to 435 s each on 16 vCPUs (AMD EPYC)."]}